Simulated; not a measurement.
{"material": "amorphous Hf₇₅Sr₂₅ oxynitride with 18% N", "family": "amorphous high-κ oxides", "design": {"base": "Hf", "second": "Sr", "second_percent": 25, "third": null, "third_percent": 0, "fourth": null, "fourth_percent": 0, "nitrogen": 18}, "nominal_atomic_percent": {"Hf": 28.79, "N": 11.09, "O": 50.53, "Sr": 9.6}, "method": "One cell of this glass, which learned potentials quenched from the melt and DFT then relaxed. One cell's values scatter about the glass's. Springs kept the hot anions from pairing. So fast a quench leaves more disorder than a real glass has, and the composition may really crystallise or unmix. VASP then calculated the cells in r²SCAN+rVV10 at one k-point, without spin. A cell counts as relaxed if no force is over 0.15 eV/Å. A learned potential proposes how the ions follow a strain or a field, and directions in which it slides are pinned. That can leave one cell's modulus a fifth too high. The moduli are Voigt's averages, an upper bound. Neighbours are counted within 1.32 times the cation's usual distance to its three nearest anions, and their means are over the cations. The mean bond length averages each kind of bond's median. The formation energy is from the elements' crystals and molecules, whose runs had their own cutoff and k-meshes, with no correction. The electrons' responses are plain r²SCAN's. The spectrum is of independent electrons on a finer mesh, with the empty bands raised by HSE06's shift. Tauc's line is fitted where α is 30,000 to 200,000 per cm, and no gap is given where it ends well below the cells' lowest transitions. The index is at 633 nm, from ε∞ in a finite field, with that spectrum's dispersion.", "check_against_measurements": {"summary": "Against measurements on dense films and bulk glasses of oxides and oxynitrides, this method's mean error, and its root-mean-square error in a change, were: density 1% low and 5% (45 cases); Young's modulus 18% low and 21% (29 cases); index 1% high and 3% (34 cases); dielectric constant κ 3% low and 37% (76 cases); Tauc gap 13% low and 23% (31 cases, and 1 with no value). Over amorphous materials of all sorts, they were 1% high and 2% for 50 bond lengths, and 1% high and 13% for 53 coordination numbers. No formation energy or thermal conductivity was compared.", "properties": {"density": {"bar": "met", "least_change_taken_as_resolved": "12%"}, "Young's modulus": {"bar": "missed, with an error in a change of 21% (23% among films), against a bar of 11% and 64% for predicting no change", "least_change_taken_as_resolved": "26%"}, "refractive index": {"bar": "missed, with an error in a change of 4.1% among films, against a bar of 3.5% and 19% for predicting no change", "least_change_taken_as_resolved": "7%"}, "dielectric constant κ": {"bar": "missed, with an error in a change of 37% (45% among films), against a bar of 15% and 90% for predicting no change", "least_change_taken_as_resolved": "57%"}, "Tauc gap": {"bar": "missed, with an error in a change of 23%, against a bar of 9% and 39% for predicting no change", "least_change_taken_as_resolved": "26%"}, "mean bond length": {"bar": "missed, with an error in a change of 2.7% among films, against a bar of 2% and 22% for predicting no change", "least_change_taken_as_resolved": "4%"}, "mean coordination number": {"bar": "missed, with an error in a change of 13% (15% among films), against a bar of 10% and 69% for predicting no change", "least_change_taken_as_resolved": "17%"}}}, "atoms_in_the_cell": {"Hf": 30, "N": 12, "O": 52, "Sr": 10}, "density_g_per_cm3": 7.927, "youngs_modulus_gpa": 94.985, "mean_coordination": 5.85, "mean_bond_length_angstrom": 2.223, "formation_energy_ev_per_atom": -3.218, "static_dielectric_constant": 16.834, "refractive_index": 2.082, "tauc_gap_ev": 3.685, "bulk_modulus_gpa": 92.689, "shear_modulus_gpa": 35.73, "electronic_dielectric_constant": 4.155, "hse06_gap_between_levels_at_gamma_ev": 4.049, "failures": [], "structure_from_the_learned_potential": {"cubic_cell_side_angstrom": 11.516, "positions_angstrom": {"Hf": [[4.857, 10.829, 6.549], [8.461, 6.36, 5.884], [4.508, 5.269, 4.723], [10.924, 3.399, 0.521], [5.383, 7.65, 7.006], [3.251, 5.992, 8.368], [6.103, 1.801, 9.154], [0.819, 11.469, 0.046], [10.689, 2.49, 3.582], [3.773, 10.018, 1.852], [6.461, 1.816, 5.377], [6.352, 4.371, 7.346], [1.934, 4.141, 2.83], [10.579, 5.936, 2.791], [10.91, 8.151, 5.994], [10.178, 9.77, 2.691], [2.339, 5.329, 11.478], [8.024, 4.586, 11.03], [5.53, 7.704, 3.657], [3.762, 2.948, 6.341], [0.699, 4.289, 6.119], [6.903, 7.125, 9.699], [5.217, 5.248, 1.162], [9.786, 0.108, 5.243], [6.85, 9.635, 0.573], [2.825, 8.582, 5.303], [3.535, 8.158, 10.565], [3.788, 11.361, 10.18], [6.601, 11.156, 3.275], [1.636, 7.718, 2.629]], "N": [[1.194, 5.794, 1.914], [2.857, 4.071, 4.669], [5.756, 5.743, 2.986], [5.756, 3.723, 5.313], [3.563, 7.189, 3.847], [4.867, 7.258, 9.232], [11.036, 7.926, 2.386], [4.493, 1.21, 5.71], [5.87, 9.218, 2.334], [3.444, 4.084, 1.353], [11.383, 4.326, 4.1], [4.585, 5.483, 6.848]], "O": [[11.312, 10.22, 10.499], [8.641, 10.894, 3.548], [9.706, 5.137, 1.171], [6.999, 3.861, 9.394], [6.02, 9.431, 7.603], [3.297, 7.791, 7.064], [8.205, 4.507, 6.56], [11.388, 1.634, 11.165], [6.641, 6.208, 11.444], [11.476, 0.95, 4.584], [11.275, 11.072, 1.742], [8.916, 6.084, 3.928], [7.051, 6.498, 7.759], [8.83, 6.197, 9.999], [9.923, 0.082, 7.174], [6.638, 1.648, 3.337], [2.436, 8.635, 0.981], [0.544, 4.512, 10.827], [7.753, 0.771, 9.585], [1.617, 5.547, 7.315], [10.716, 9.84, 4.724], [6.466, 6.96, 5.311], [6.879, 11.482, 1.158], [8.798, 9.458, 1.172], [2.922, 9.682, 9.467], [3.11, 4.541, 9.779], [2.456, 9.677, 3.394], [2.014, 6.927, 10.007], [3.931, 6.593, 0.385], [9.579, 2.554, 1.951], [2.829, 10.461, 6.226], [4.767, 3.067, 8.072], [11.132, 3.764, 7.664], [7.601, 8.892, 10.266], [10.53, 6.179, 6.239], [9.395, 3.19, 10.714], [4.899, 9.04, 5.286], [4.883, 0.201, 8.443], [4.513, 11.511, 2.965], [11.462, 8.431, 7.793], [6.686, 3.777, 0.882], [4.937, 1.442, 10.728], [6.65, 11.203, 5.376], [1.821, 2.625, 6.711], [0.749, 2.644, 2.114], [2.861, 11.425, 0.686], [7.034, 2.126, 7.271], [9.036, 1.982, 4.822], [1.994, 0.615, 9.827], [4.814, 9.773, 11.374], [1.048, 7.75, 4.771], [8.915, 8.294, 6.329]], "Sr": [[10.164, 8.16, 11.241], [0.964, 10.484, 8.246], [8.202, 10.187, 8.16], [4.933, 1.922, 1.477], [1.463, 2.845, 9.163], [7.665, 3.982, 3.201], [2.351, 0.466, 4.373], [11.137, 6.019, 8.715], [8.959, 0.823, 0.196], [9.247, 2.44, 8.081]]}}, "structure_relaxed_by_dft": {"cubic_cell_side_angstrom": 11.484, "positions_angstrom": {"Hf": [[4.84, 10.796, 6.54], [8.438, 6.33, 5.869], [4.47, 5.238, 4.7], [10.877, 3.382, 0.51], [5.369, 7.62, 6.973], [3.243, 5.969, 8.339], [6.088, 1.812, 9.154], [0.839, 11.46, 0.04], [10.636, 2.462, 3.564], [3.768, 9.997, 1.848], [6.488, 1.813, 5.378], [6.347, 4.353, 7.343], [1.899, 4.123, 2.823], [10.54, 5.935, 2.762], [10.881, 8.117, 5.979], [10.155, 9.759, 2.677], [2.325, 5.329, 11.447], [8.017, 4.597, 11.021], [5.525, 7.676, 3.642], [3.744, 2.922, 6.339], [0.695, 4.266, 6.082], [6.898, 7.111, 9.652], [5.207, 5.24, 1.144], [9.75, 0.094, 5.238], [6.83, 9.61, 0.559], [2.807, 8.56, 5.291], [3.52, 8.15, 10.529], [3.792, 11.333, 10.156], [6.574, 11.119, 3.276], [1.642, 7.708, 2.615]], "N": [[1.17, 5.788, 1.895], [2.8, 4.057, 4.681], [5.738, 5.714, 2.977], [5.729, 3.697, 5.297], [3.55, 7.155, 3.836], [4.857, 7.218, 9.203], [11.009, 7.919, 2.353], [4.497, 1.193, 5.701], [5.845, 9.205, 2.326], [3.425, 4.085, 1.365], [11.342, 4.304, 4.055], [4.579, 5.462, 6.823]], "O": [[11.302, 10.192, 10.479], [8.614, 10.855, 3.552], [9.658, 5.135, 1.138], [6.972, 3.858, 9.387], [6.005, 9.387, 7.594], [3.288, 7.754, 7.041], [8.195, 4.474, 6.53], [11.357, 1.638, 11.103], [6.633, 6.221, 11.414], [11.438, 0.947, 4.582], [11.238, 11.085, 1.74], [8.884, 6.082, 3.902], [7.038, 6.461, 7.722], [8.818, 6.19, 9.954], [9.903, 0.081, 7.17], [6.632, 1.635, 3.332], [2.424, 8.634, 0.963], [0.535, 4.51, 10.798], [7.733, 0.766, 9.577], [1.609, 5.518, 7.29], [10.699, 9.806, 4.715], [6.459, 6.925, 5.289], [6.852, 11.453, 1.16], [8.778, 9.45, 1.163], [2.926, 9.667, 9.409], [3.102, 4.527, 9.759], [2.45, 9.648, 3.386], [2.004, 6.911, 9.979], [3.919, 6.6, 0.397], [9.526, 2.542, 1.934], [2.809, 10.431, 6.217], [4.755, 3.054, 8.058], [11.107, 3.748, 7.642], [7.588, 8.881, 10.228], [10.517, 6.137, 6.2], [9.358, 3.174, 10.671], [4.883, 9.013, 5.263], [4.895, 0.197, 8.432], [4.487, 0.006, 2.97], [11.453, 8.393, 7.773], [6.671, 3.773, 0.886], [4.917, 1.453, 10.716], [6.653, 11.168, 5.386], [1.803, 2.57, 6.69], [0.732, 2.616, 2.091], [2.857, 11.413, 0.69], [7.028, 2.135, 7.277], [8.988, 1.965, 4.814], [1.992, 0.617, 9.795], [4.798, 9.753, 11.337], [1.043, 7.708, 4.75], [8.893, 8.264, 6.326]], "Sr": [[10.161, 8.148, 11.192], [0.968, 10.475, 8.203], [8.158, 10.187, 8.143], [4.924, 1.93, 1.495], [1.456, 2.833, 9.144], [7.632, 3.975, 3.204], [2.338, 0.471, 4.369], [11.112, 5.982, 8.696], [8.944, 0.796, 0.21], [9.239, 2.423, 8.098]]}}, "run_times": ["melt and quench on the learned potential PET-MAD-S 1.6 (with VASP's single points, to correct its pressure), 6 runs (97 to 104 atoms): 8,980 to 10,650 s each on 4 vCPUs (AMD EPYC).", "r²SCAN+rVV10 relaxation in VASP, 6 runs (97 to 104 atoms): 479 to 1,844 s each on 16 vCPUs (AMD EPYC, Intel Xeon).", "r²SCAN response to a field in VASP, 4 runs (97 to 104 atoms): 1,674 to 2,754 s each on 16 vCPUs (AMD EPYC).", "r²SCAN+rVV10 force constants in VASP, 4 runs (97 to 104 atoms): 634 to 1,679 s each on 16 vCPUs (AMD EPYC, Intel Xeon).", "r²SCAN+rVV10 elastic constants in VASP, 6 runs (97 to 104 atoms): 720 to 1,895 s each on 16 vCPUs (AMD EPYC, Intel Xeon).", "HSE06 levels in VASP, 4 runs (97 to 104 atoms): 220 to 410 s each on 16 vCPUs (AMD EPYC, Intel Xeon).", "r²SCAN optical spectrum in VASP, 4 runs (97 to 104 atoms): 808 to 1,064 s each on 16 vCPUs (AMD EPYC, Intel Xeon)."]}